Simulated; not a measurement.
{"formula": "UCu4Ag", "space_group": "F-43m", "property": "orbital make-up of the electronic states", "method": {"name": "r²SCAN, with Löwdin's projections of the states", "program": "our DFT code", "known_error": "In our tests on 61 crystals, our DFT code and VASP agreed within 0.05 eV on a centre and 1 point on a share nine times in ten, but another choice of orbitals often changes a share by 10 to 60% of itself, and typically moves a centre by 0.1 eV, or by 0.3 for an early metal's d and 0.7 for a metal's p."}, "notes": ["Our DFT code projects the states on free atoms' orbitals, made orthogonal by Löwdin's method, and our own script averages over energy, so counts and shares are approximate.", "A shell's centre is the mean energy of the middle 80% of its filled states, over all its element's atoms, and its marks are the means around their 10% and 90% points. Its count includes its share of the bonds, so a formally empty shell has one too.", "Energies are from the Fermi level, and states are counted down to −12 eV, or −17 for U 6d. A shell may have gaps between its marks, so its centre is a mean and needn't be a level. Weight in a distant band can pull a mark far out, and the centre too.", "In reality the 5f states of U are much changed by spin–orbit coupling and by correlation, which are left out, so their figures are only a rough guide.", "Densities of states are of both spins, and are converged to about 5%, except beside narrow peaks and in dips. Those at the Fermi level are averaged over about 0.1 eV, so beside a steep edge they take in its tail.", "The rest of the states lies in shells that aren't named, such as most elements' outer s, or in no orbital, as between the atoms. Most metals' empty p shells aren't projected on, so their neighbours' counts and shares take in part of that weight.", "The d shell of U is wide enough to take in part of the neighbours' states, so its weight in the filled states and at the Fermi level can be too high.", "The remaining notes are on the crystal's structure and ground state.", "A partly filled 5f shell has several states in r²SCAN, and a calculation can end in one that is up to 0.1 eV per atom above the lowest, with another gap and another ranking of the magnetic orders. In our tests, r²SCAN's volumes for metals with moments on uranium ran from 4% too small to 7% too large.", "DFT can miss strong correlation in the 5f bands of uranium, so the real states at the Fermi level may be quite different.", "r²SCAN can give a metal moments that are too large, or that the real one lacks, and can choose the wrong order."], "caution": "The crystal's structure or ground state is in some doubt; see the notes after the results.", "values": {"filled_shells": {"U 6d": {"electrons_per_atom": 3.4, "centre_eV": -3.1, "lower_mark_eV": -6.1, "upper_mark_eV": -0.5}, "U 5f": {"electrons_per_atom": 3.0, "centre_eV": -0.64, "lower_mark_eV": -2.9, "upper_mark_eV": -0.1}, "Cu 3d": {"electrons_per_atom": 9.7, "centre_eV": -3.31, "lower_mark_eV": -4.5, "upper_mark_eV": -2.4}, "Ag 4d": {"electrons_per_atom": 9.7, "centre_eV": -5.27, "lower_mark_eV": -6.0, "upper_mark_eV": -3.5}}, "states_at_the_fermi_level_per_eV_per_atom": 0.64, "mean_states_per_eV_per_atom_in_ranges_from_the_fermi_level": {"−1.5 to 0 eV": 0.61, "−0.3 to 0 eV": 0.66, "0 to 0.3 eV": 0.57, "0 to 1.5 eV": 0.69}, "shares_at_the_fermi_level_percent": {"U 5f": 47, "U 6d": 19, "Cu 3d": 12, "Ag 4d": 1, "the rest": 21}, "states_at_the_fermi_level_per_eV_per_atom_of_its_element": {"U 6d": 0.74, "U 5f": 1.82, "Cu 3d": 0.11, "Ag 4d": 0.036}}, "structure": {"cell": {"a": 7.143}, "sites": [["U", "4a", 0, 0, 0], ["Cu", "16e", 0.6237, 0.6237, 0.6237], ["Ag", "4c", 0.25, 0.25, 0.25]], "relaxed_in": "r²SCAN", "starting_structure": "a calculated one from the Materials Project"}, "ground_state": {"method": "r²SCAN", "program": "our DFT code", "energy_above_hull_meV_per_atom": 0, "magnetic_order": "antiferromagnetic"}, "notes_on_the_results": {"notes": ["Within 1.5 eV of the Fermi level the density of states, per eV and atom and averaged over about 0.1 eV, is highest (2.01) at +1.10 eV. It stays above half of that from +0.98 to +1.28 eV. Within 1.5 eV of the Fermi level it is lowest (0.11) at +0.80 eV.", "The remaining notes are on the crystal's structure and ground state.", "The ground state's moments on uranium are the spins alone, without the orbital moments that spin–orbit coupling brings. The real moments on uranium, and their order, may be quite different, and in many such metals they vanish."]}, "run_times": {"this_property": ["Our DFT code, r²SCAN single point with density of states (24 atoms, 6×6×6 k-mesh, 11×11×11 k-mesh for the density of states, spin-polarised): 4.8 min on 16 vCPUs (AMD EPYC)."]}}